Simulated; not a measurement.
{"formula": "Hf2Ru3Ga", "space_group": "P4/mmm", "property": "Bader charges", "method": {"name": "r²SCAN, with Bader's analysis of the density", "program": "our DFT code", "known_error": "In our tests on over 100 crystals, our DFT code's and VASP's mean charges of an element differed by 0.01 e in the median, and by about 0.3 e at most, in perchlorates, where our DFT code's match a calculation with all the electrons."}, "notes": ["Sites are numbered by element in the order of the structure's list, and are given only where an element's atoms differ by 0.05 e or more.", "A Bader charge is not an oxidation state: in a salt it's usually smaller, and in an alloy it also counts how the atoms share the space.", "Our own script averages the atoms' charges, and gives any maximum of the density on a bond between two like atoms of a non-metal or metalloid to those atoms.", "Electrons between the atoms, as in an electride, count as an atom's unless the density has a maximum there.", "The values leave out spin–orbit coupling."], "structure": {"cell": {"a": 3.189, "c": 9.288}, "sites": [["Hf", "2g", 0, 0, 0.1769], ["Ru", "1c", 0.5, 0.5, 0], ["Ru", "2h", 0.5, 0.5, 0.346], ["Ga", "1b", 0, 0, 0.5]], "relaxed_in": "r²SCAN", "starting_structure": "a calculated one from the Alexandria database"}, "values": {"mean_charges_e": {"Hf": 1.59, "Ru": -1.18, "Ga": 0.37}, "charges_of_unlike_sites_e": {"Ru1": -1.51, "Ru2": -1.02}, "mean_basin_volumes_Å3": {"Hf": 12.4, "Ru": 19.1, "Ga": 12.3}}, "ground_state": {"method": "r²SCAN", "program": "our DFT code", "energy_above_hull_meV_per_atom": 11, "magnetic_order": "none"}, "run_times": {"this_property": ["Our DFT code, r²SCAN single point with Bader charges (6 atoms, 968 k-points): 17 s on 4 vCPUs (AMD EPYC)."]}}